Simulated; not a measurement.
{"formula": "KGa2UCl8", "space_group": "P2/m", "property": "refractive index and optical absorption", "method": {"name": "r²SCAN+rVV10 by independent particles, moved to HSE06's gap, without excitons, local fields, phonons or spin–orbit coupling", "program": "dft", "known_error": "We have no test on magnets, and in our tests on 54 other crystals with direct gaps over 1.2 eV, it missed the refractive index measured below the gap by 3% on average."}, "notes": ["Spin–orbit coupling, which is left out, splits a partly filled f shell, and may change the gap and this spectrum markedly.", "The onsets share the error of HSE06's gap. We have no test on such magnets, and in our tests on four magnetic dioxides of actinides HSE06 missed the measured gap by 0.3 eV on average.", "The remaining notes are on the crystal's structure and ground state.", "A partly filled 5f shell has several states in r²SCAN, and a calculation can end in one that is up to 0.1 eV per atom above the lowest, with another gap and another ranking of the magnetic orders. In our tests against measurement, r²SCAN bound uranium's fluorides and chlorides too strongly, by 0.06 to 0.24 eV per atom, and most at its highest valences.", "The ground state's moments on uranium are the spins alone, without the orbital moments that spin–orbit coupling brings. The real moments on uranium, and their order, may be quite different, or they may vanish.", "r²SCAN puts the filled 5f levels of uranium too high and the empty ones too low, so the real gap may be much wider than r²SCAN's, as it was by 1.5 to 2 eV in our tests of three dioxides.", "With spin–orbit coupling a gap in r²SCAN+rVV10 is usually too narrow, so it needn't be nearer the real one than the gap without.", "r²SCAN+rVV10 can choose the wrong magnetic order, or give one to a crystal that really has none."], "caution": "The crystal's structure or ground state is in some doubt; see the notes after the results.", "values": {"refractive_index_at_long_wavelengths": 1.98, "electronic_permittivity": 3.93, "refractive_index_at_589_nm": 1.62, "refractive_index_at_589_nm_by_polarisation": {"along b": 1.5, "at 36° from c": 1.52, "at 30° from a": 1.84}, "birefringence_at_long_wavelengths": 0.081, "birefringence_at_589_nm": 0.339, "abbe_number": null, "onset_of_direct_absorption_at_1_per_μm_eV": 1.58, "onset_above_band_gap_eV": 0.0, "onset_of_direct_absorption_at_10_per_μm_eV": 1.7, "direct_absorption_at_589_nm_per_μm": 7.9, "efficiency_of_an_ideal_solar_cell_0.5_μm_thick_by_direct_absorption_percent": 29.5}, "structure": {"cell": {"a": 6.94, "b": 8.833, "c": 6.256, "beta": 95.21}, "sites": [["K", "1a", 0, 0, 0], ["Ga", "2l", 0.5, 0.2176, 0.5], ["U", "1b", 0, 0.5, 0], ["Cl", "2m", 0.2542, 0, 0.4256], ["Cl", "2n", 0.1967, 0.5, 0.3548], ["Cl", "4o", 0.2255, 0.2939, 0.8805]], "relaxed_in": "r²SCAN+rVV10", "starting_structure": "a calculated one from the Alexandria database"}, "ground_state": {"method": "r²SCAN+rVV10", "program": "dft", "energy_above_hull_meV_per_atom": 213, "magnetic_order": "antiferromagnetic", "kind_of_order_is_decided_in_this_method": false}, "notes_on_the_results": {"notes": ["Every transition is moved up by 0.68 eV, which makes the least direct gap 1.58 eV, as in HSE06. That is also its band gap.", "The transition across r²SCAN+rVV10's least direct gap is weak: its Kane energy 2|p|²/m is 0.06 eV, as a mean over polarisations. No transition at that point up to 3.0 eV higher has a mean Kane energy of 1 eV.", "The polarisations' onsets lie close together: their spread, from where one reaches 1 per μm to where all do, is 0.04 eV.", "Up to 9 eV, the mean ε₂, smoothed by 0.1 eV, has 7 peaks, of which the lowest in energy and the most prominent are 2.0 at 1.8 eV, 1.6 at 2.5 eV, 2.1 at 3.9 eV and 4.3 at 7.2 eV.", "Light of 589 nm lies above the direct gap, so the index there is the real part of a complex one, which we haven't tested and which can change fast with the wavelength. The mean index doesn't rise from 656 nm to 486, where it is 2.20 and 1.67, so it has no Abbe number.", "Sunlight (AM1.5G) offers 26.3 mA/cm² above the band gap of 1.58 eV, of which a film 500 nm thick on a mirror, with no reflection at its front, absorbs 25.1. With only the radiative loss of a perfect absorber with that gap, a film's efficiency would be 29.5%.", "In a magnet one shift for all transitions is crude, and those within an ion's own shell, which colour many such crystals, are missing. Local fields would lower the index and the absorption most for light polarised perpendicular to its layers. In our tests on four layered semiconductors, that index less the one within the layers was 0.2 to 0.6 too high, so a large birefringence may be half the real one, and a small one many times too small or of the wrong sign. With uranium, spin–orbit coupling could lower the edge by anything from almost nothing to about 1.2 eV, and no value from this spectrum is corrected for that. If p, d or f levels of uranium form a band edge, spin–orbit coupling mixes them, which can brighten a weak or forbidden transition, though not one that parity forbids. r²SCAN+rVV10 misplaces the f levels of uranium, so the transitions from or to them are unreliable.", "The remaining notes are on the crystal's structure and ground state.", "The crystal's relaxation moved far from the starting structure.", "The magnetic order is undecided, since the lowest states are too close to rank with confidence.", "The gap depends on the order: in r²SCAN+rVV10 and on the same k-points, another state, with a net moment of 1.0 μB per formula unit, has a gap that is 0.09 eV narrower."]}, "run_times": {"this_property": ["HSE06 single point with band energies, 2 runs (24 atoms, 12 k-points, bands at 7 k-points, spin-polarised): 10 to 11 min each on 32 vCPUs (Intel Xeon).", "PBEsol+U single point, 2 runs (24 atoms, 4 k-points, spin-polarised): 27 to 36 s each on 4 vCPUs (Intel Xeon).", "PBEsol+U search for the lowest filling of the orbitals (24 atoms, 4 k-points, spin-polarised, light settings): 1.9 min on 4 vCPUs (Intel Xeon).", "r²SCAN+rVV10 single point with independent-particle optics, 2 runs (24 atoms, 60 k-points, spin-polarised): 1.8 min (1 k-point for the optics, 63 empty bands) and 50 min (156 empty bands, k·p interpolation between the k-points) on 16 vCPUs (Intel Xeon).", "Together these used 26 vCPU-hours."]}}